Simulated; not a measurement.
{"formula": "Y2Mo3Ge4", "space_group": "Pnma", "property": "electric field gradients and quadrupole couplings", "method": {"name": "r²SCAN", "program": "dft", "known_error": "In our tests on 74 crystals, 83 quadrupole couplings of various elements lay typically 10% from the measured ones, and within 25% four times in five, though small ones can be far off."}, "notes": ["The gradients are for atoms at rest. Vzz is the tensor's principal value of largest size. A coupling is the size of eQVzz/h, for the isotope's tabulated quadrupole moment Q (Stone, IAEA, INDC(NDS)-0833, 2021). A site's number counts its element's sites in the structure's order."], "caution": "Some of these results are doubtful; see the notes after them.", "structure": {"cell": {"a": 6.896, "b": 13.11, "c": 7.056}, "sites": [["Y", "8d", 0.0087, 0.0927, 0.1698], ["Mo", "4c", 0.1667, 0.25, 0.5056], ["Mo", "8d", 0.1686, 0.6268, 0.3418], ["Ge", "4c", 0.0317, 0.25, 0.8656], ["Ge", "4c", 0.3109, 0.25, 0.1399], ["Ge", "8d", 0.1681, 0.0481, 0.5467]], "relaxed_in": "r²SCAN", "starting_structure": "a calculated one from the Materials Cloud three-dimensional crystals database, as copied in the data set Massive Atomic Diversity"}, "values": {"sites": {"Y": {"Vzz_1e21_V_per_m2": 2.51, "asymmetry": 0.58}, "Mo1": {"Vzz_1e21_V_per_m2": 1.11, "asymmetry": 0.34, "isotope": "95Mo", "quadrupole_coupling_size_MHz": 0.588, "highest_NQR_line_MHz": 0.173}, "Mo2": {"Vzz_1e21_V_per_m2": 4.11, "asymmetry": 0.96, "isotope": "95Mo", "quadrupole_coupling_size_MHz": 2.19, "highest_NQR_line_MHz": 0.582}, "Ge1": {"Vzz_1e21_V_per_m2": 5.78, "asymmetry": 0.49, "Vzz_axis": "at 40° to its shortest bond (to Mo)", "isotope": "73Ge", "quadrupole_coupling_size_MHz": 27.4, "highest_NQR_line_MHz": 4.48}, "Ge2": {"Vzz_1e21_V_per_m2": 8.85, "asymmetry": 0.28, "Vzz_axis": "towards a neighbouring Ge", "isotope": "73Ge", "quadrupole_coupling_size_MHz": 41.9, "highest_NQR_line_MHz": 6.94}, "Ge3": {"Vzz_1e21_V_per_m2": 6.65, "asymmetry": 0.53, "Vzz_axis": "towards a neighbouring Ge", "isotope": "73Ge", "quadrupole_coupling_size_MHz": 31.5, "highest_NQR_line_MHz": 5.13}}}, "ground_state": {"method": "r²SCAN", "program": "dft", "energy_above_hull_meV_per_atom": 0, "magnetic_order": "none"}, "notes_on_the_results": {"notes": ["By Löwdin's projections, Ge1's p orbital along the axis of Vzz holds 0.89 electrons, and the two across it 1.01 each on average; Ge2's p orbital along the axis of Vzz holds 0.88 electrons, and the two across it 1.05 each on average; Ge3's p orbital along the axis of Vzz holds 0.91 electrons, and the two across it 1.04 each on average. These counts move charge from anions to cations, so they compare only between sites with like neighbours, and to about 0.03 electron. In our tests an imbalance of under 0.2 electron followed the gradient poorly.", "At Y, Mo1 and Mo2, a coarser mesh of k-points may change the gradient by up to a quarter, or by 0.04 × 10²¹ V/m² where it is small.", "Where the asymmetry is near 1, Vzz's sign and axis say little.", "The remaining notes are on the crystal's structure and ground state.", "Learned potentials relaxed some other structures of this formula and put them higher, and DFT didn't calculate them, so one may still be lower."]}, "run_times": {"this_property": ["r²SCAN single point with electric field gradients, 2 runs (36 atoms): 31 s (90 k-points) and 42 s (180 k-points) on 16 vCPUs (AMD EPYC).", "r²SCAN single point (36 atoms, 144 k-points): 63 s on 16 vCPUs (AMD EPYC).", "Together these used 36 vCPU-minutes."]}}